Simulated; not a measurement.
{"formula": "C20H5F5", "space_group": "P-1", "property": "band gap", "method": {"name": "HSE06, without phonons or spin–orbit coupling, but for the values that name the coupling", "program": "dft", "known_error": ""}, "notes": ["Coordinates of k are in the reciprocal axes of the conventional cell."], "values": {"band_gap_eV": 2.54, "gap_type": "direct", "valence_top_at": "zone-boundary point k = (0, 0, 0.5)", "conduction_bottom_at": "zone-boundary point k = (0, 0, 0.5)", "least_direct_gap_eV": 2.54, "band_gap_with_spin_orbit_eV": 2.54}, "structure": {"cell": {"a": 7.294, "b": 7.71, "c": 13.869, "alpha": 89.27, "beta": 96.71, "gamma": 112.35}, "sites": [["C", "2i", 0.0713, 0.0162, 0.2204], ["C", "2i", 0.0906, 0.1588, 0.2855], ["C", "2i", 0.1267, 0.0581, 0.1275], ["C", "2i", 0.1668, 0.3467, 0.258], ["C", "2i", 0.1829, 0.4916, 0.3229], ["C", "2i", 0.195, 0.6202, 0.3774], ["C", "2i", 0.2032, 0.2442, 0.0998], ["C", "2i", 0.2114, 0.7654, 0.4335], ["C", "2i", 0.2241, 0.3882, 0.1642], ["C", "2i", 0.2294, 0.9042, 0.4825], ["C", "2i", 0.2527, 0.0555, 0.5347], ["C", "2i", 0.2415, 0.5868, 0.8454], ["C", "2i", 0.26, 0.733, 0.9073], ["C", "2i", 0.2719, 0.1946, 0.5839], ["C", "2i", 0.2891, 0.34, 0.6402], ["C", "2i", 0.3015, 0.4696, 0.6939], ["C", "2i", 0.3173, 0.6179, 0.7556], ["C", "2i", 0.3535, 0.9166, 0.8798], ["C", "2i", 0.4137, 0.8054, 0.731], ["C", "2i", 0.4322, 0.9531, 0.792], ["H", "2i", 0.0137, 0.872, 0.2426], ["H", "2i", 0.0487, 0.1275, 0.3579], ["H", "2i", 0.1111, 0.946, 0.0769], ["H", "2i", 0.2457, 0.2767, 0.0274], ["H", "2i", 0.2832, 0.5332, 0.1434], ["F", "2i", 0.1478, 0.4116, 0.8725], ["F", "2i", 0.1885, 0.6991, 0.9927], ["F", "2i", 0.3703, 0.0587, 0.9383], ["F", "2i", 0.4921, 0.8422, 0.6481], ["F", "2i", 0.5281, 0.1296, 0.7686]], "relaxed_in": "r²SCAN+rVV10", "starting_structure": "a measured one from the Crystallography Open Database"}, "ground_state": {"method": "r²SCAN+rVV10", "program": "dft", "energy_above_hull_meV_per_atom": 555, "band_gap_eV": 2.01, "magnetic_order": "none"}, "notes_on_the_results": {"notes": ["The conduction bands are as low at the zone-boundary point k = (0, 0.5, −0.5), to within 0.01 eV.", "Spin–orbit coupling doesn't change the gap in r²SCAN on this structure, and so is taken not to change HSE06's.", "The remaining notes are on the crystal's structure and ground state.", "Its volume ends 7% smaller than in the measured structure from which it began. The calculation leaves out thermal and zero-point expansion."]}, "run_times": {"this_property": ["HSE06 single point with band energies (60 atoms, 12 k-points, bands at 6 k-points): 83 s on 32 vCPUs (Intel Xeon).", "r²SCAN single point, 2 runs (60 atoms): 11 s (18 k-points) and 23 s (60 k-points) on 16 vCPUs (Intel Xeon).", "r²SCAN single point with band energies, 2 runs (60 atoms, 18 k-points): 16 s (bands at 63 k-points) and 19 s (bands at 29 k-points) on 16 vCPUs.", "r²SCAN+SOC single point with band energies (60 atoms, 18 k-points, with a search for the band edges over many further k-points): 26 s on 16 vCPUs (AMD EPYC).", "Together these used 70 vCPU-minutes.", "Of these, the runs added for a study of the band edges with spin–orbit coupling (methods run: r²SCAN, r²SCAN+SOC) used 25 vCPU-minutes.", "A calculation may also rest on runs that weren't added for it."]}}